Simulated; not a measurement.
{"material": "Pt(111) on GeO₂(100) (rutile structure)", "family": "metal films on oxides and halides", "design": {"metal": "Pt(111)", "substrate": "r-GeO2(100)"}, "interface": "Pt(111) on GeO₂(100) (rutile structure)", "metal_structure": "fcc", "model": "A clean film on a clean face, at 0 K. It is strained to a common cell with at least six of its atoms to a layer, and never to a smaller one or a multiple of that, even where the two lattices match, so it usually meets the face at many different sites. The work of adhesion is the work to part them, or twice the metal's surface energy if that is less. The contact angle follows from it by the Young–Dupré equation.", "method": "r²SCAN+rVV10 with PAW at 450 eV, in the DFT code. The learned potential PET-MAD searched for the face's reconstruction and the film's placing, and DFT relaxed the lowest that it found, with the ceramic's lower half held and the film's outer layers rigid. There is no dipole correction. Each material's crystal and surface energy, and an insulator's band edges, were calculated once beforehand, and aren't among this design's timed runs.", "check_against_measurements": {"summary": "The work of adhesion was compared with published wetting, mostly read at second hand (Harding 1970, Ogino 1973, Li 1992, Gladkikh 2015, and others). Nearly all is of liquid drops, whose works were divided by 0.78, the median ratio of the liquids' measured tensions to the calculated surface energies. On 46 pairs, changes were 0.73 J/m² off, against 0.84 for predicting none, but changes of substrate alone were no better than predicting none, and Fe, Co and Ni on silica came out about 1 J/m² too low. So the least change is supported only for a change of metal. A single contact angle, fitted to all pairs, does better, at 0.60. Pairs that reacted in the laboratory were left out, though some are allowed here, such as Ti on MgO. The angle was not scored, and the height and the barrier are unchecked. Three pairs that were found later, on Y₂O₃ and BaTiO₃, were missed by 0.4 to 0.6 J/m², and leave those figures nearly as they are. Only 16 of the listed crystals were compared, so the rest are unchecked, as are films of Sb, Bi and compounds.", "properties": {"work of adhesion": {"bar": "missed, with an error in a change of 0.73 J/m² where at most 0.45 was allowed, and 73% of signs right where 80% were needed", "least_change_taken_as_resolved": "0.8 J/m²"}}, "failed": {"a work of adhesion's change between two substrates": "an error in a change of 0.68 J/m², against a bar of 0.45 and 0.60 for predicting no change"}}, "known_limit": "The work to part is the strained film's, while the metal's surface energy is the unstrained one. The contact angle, the cap on the work of adhesion and any interface energy therefore mix the two, and may be biased where the strain changes the film's area by over 5%, as it does in this cell. The size of that bias wasn't calculated.", "warnings": ["A barrier below about 1 eV may be no barrier at all, since r²SCAN's Fermi level stops near its own conduction edge, which lies up to 0.8 eV below HSE06's."], "work_of_adhesion_J_per_m2": 0.55, "work_to_part_J_per_m2": 0.55, "work_to_part_before_sides_relax_J_per_m2": 0.58, "work_to_part_by_PET_MAD_J_per_m2": 0.21, "given_back_as_sides_relax_J_per_m2": {"film": 0.01, "ceramic": 0.02}, "contact_angle_degrees": 137, "metal_surface_energy_J_per_m2": 2.1, "ceramic_surface_energy_mean_of_both_faces_J_per_m2": 1.46, "first_layer_above_highest_ceramic_atom_angstrom": 2.52, "first_layer_to_nearest_ceramic_atom": {"Pt–O": {"least_angstrom": 2.51, "mean_angstrom": 2.98, "film_atoms": 10, "film_atoms_near_the_least": 4, "near_means_within_angstrom": 0.35}, "Pt–Ge": {"least_angstrom": 3.57, "mean_angstrom": 3.83, "film_atoms": 10, "film_atoms_near_the_least": 7, "near_means_within_angstrom": 0.35}}, "in_the_top_angstrom_of_a_cell_of_the_bare_face": "1 O and 1 Ge", "area_angstrom2": 63.1, "film_principal_strains": [-0.0157, -0.0398], "angle_as_laid_between_film_shortest_in_plane_bond_and_face_shortest_repeat_degrees": 18.8, "k_mesh": [4, 3, 1], "electron_barrier_with_HSE06_edges_eV": 0.07, "ceramic_HSE06_gap_on_its_mesh_eV": 3.82, "barrier_range_over_the_middle_atoms_eV": 0.06, "barrier_definition": "The bulk's HSE06 conduction edge, lined up on the electrostatic potential at the slab's middle atoms, less the slab's r²SCAN+rVV10 Fermi level. The range is the span of those atoms' line-ups. That span is between single sites of a thin, relaxed slab, and isn't the mean's error. In 173 test designs the innermost atoms alone moved the mean by at most about 0.25 eV.", "bulk_HSE06_and_r2SCAN_edges_seconds_on_16_CPUs": 10, "structure_relaxed_by_PET_MAD": {"cell_angstrom": [[-4.398, -5.737, 0.0], [8.795, -2.869, 0.0], [0.0, 0.0, 29.443]], "elements": ["O", "O", "O", "O", "O", "Ge", "Ge", "Ge", "Ge", "Ge", "O", "O", "O", "O", "O", "O", "O", "O", "O", "O", "Ge", "Ge", "Ge", "Ge", "Ge", "O", "O", "O", "O", "O", "O", "O", "O", "O", "O", "Ge", "Ge", "Ge", "Ge", "Ge", "O", "O", "O", "O", "O", "O", "O", "O", "O", "O", "Ge", "Ge", "Ge", "Ge", "Ge", "O", "O", "O", "O", "O", "Pt", "Pt", "Pt", "Pt", "Pt", "Pt", "Pt", "Pt", "Pt", "Pt", "Pt", "Pt", "Pt", "Pt", "Pt", "Pt", "Pt", "Pt", "Pt", "Pt", "Pt", "Pt", "Pt", "Pt", "Pt", "Pt", "Pt", "Pt", "Pt", "Pt", "Pt", "Pt", "Pt", "Pt", "Pt", "Pt", "Pt", "Pt", "Pt", "Pt"], "positions_angstrom": [[1.59, -5.747, 5.5], [-2.808, -5.747, 5.5], [1.59, -2.878, 5.5], [5.988, -5.747, 5.5], [5.988, -2.878, 5.5], [2.109, -4.312, 6.474], [-2.289, -4.312, 6.474], [2.109, -1.443, 6.474], [6.506, -4.312, 6.474], [2.109, -7.181, 6.474], [3.184, -5.738, 7.255], [-1.214, -5.738, 7.255], [3.184, -2.869, 7.255], [-1.214, -2.869, 7.255], [7.581, -2.869, 7.255], [0.908, -4.304, 7.864], [5.305, -7.173, 7.864], [0.908, -1.436, 7.864], [5.305, -4.304, 7.864], [0.908, -7.173, 7.864], [4.385, -5.738, 8.679], [-0.013, -5.738, 8.679], [4.385, -2.87, 8.679], [-0.013, -2.87, 8.679], [8.782, -2.87, 8.679], [3.543, -4.303, 9.542], [-0.854, -4.303, 9.542], [3.543, -1.434, 9.542], [-0.854, -1.434, 9.542], [3.543, -7.172, 9.542], [1.335, -5.737, 10.076], [-3.067, -5.738, 10.076], [1.333, -2.869, 10.076], [5.73, -5.737, 10.075], [5.733, -2.868, 10.076], [2.205, -4.303, 10.891], [-2.196, -4.303, 10.889], [2.202, -1.435, 10.89], [6.602, -4.301, 10.89], [2.207, -7.171, 10.891], [3.126, -5.736, 11.733], [-1.277, -5.737, 11.722], [3.124, -2.868, 11.727], [-1.275, -2.867, 11.726], [7.524, -2.865, 11.733], [1.012, -4.301, 12.349], [5.407, -7.169, 12.354], [1.009, -1.434, 12.355], [5.411, -4.299, 12.348], [1.015, -7.168, 12.349], [4.34, -5.733, 13.099], [-0.065, -5.737, 13.085], [4.337, -2.866, 13.094], [-0.068, -2.87, 13.095], [8.734, -2.869, 13.104], [3.818, -4.3, 14.105], [-0.606, -4.305, 14.086], [3.801, -1.432, 14.089], [-0.598, -1.434, 14.102], [3.816, -7.167, 14.115], [1.392, -7.647, 16.875], [2.275, -5.062, 16.884], [-1.237, -8.222, 16.892], [4.038, -7.077, 16.856], [0.517, -10.235, 16.878], [5.801, -9.091, 16.877], [6.683, -6.503, 16.881], [3.161, -9.656, 16.866], [8.436, -8.511, 16.902], [4.917, -11.672, 16.891], [-0.217, -9.089, 19.302], [0.666, -6.508, 19.304], [-2.852, -9.663, 19.306], [2.425, -8.524, 19.28], [3.304, -5.941, 19.289], [4.186, -10.519, 19.299], [5.061, -7.933, 19.28], [1.543, -11.094, 19.285], [6.821, -9.947, 19.308], [7.702, -7.366, 19.31], [-1.82, -10.522, 21.677], [-0.94, -7.941, 21.677], [-0.061, -5.359, 21.677], [0.819, -9.949, 21.677], [1.698, -7.367, 21.677], [2.578, -11.957, 21.677], [3.457, -9.375, 21.677], [4.337, -6.793, 21.677], [5.216, -11.383, 21.677], [6.096, -8.801, 21.677], [0.526, -8.419, 23.943], [1.405, -5.837, 23.943], [-2.113, -8.992, 23.943], [3.164, -7.845, 23.943], [-0.354, -11.001, 23.943], [4.923, -9.853, 23.943], [5.803, -7.271, 23.943], [2.285, -10.427, 23.943], [7.562, -9.279, 23.943], [4.044, -12.435, 23.943]]}, "structure_relaxed_by_DFT": {"cell_angstrom": [[-4.398, -5.737, 0.0], [8.795, -2.869, 0.0], [0.0, 0.0, 29.443]], "elements": ["O", "O", "O", "O", "O", "Ge", "Ge", "Ge", "Ge", "Ge", "O", "O", "O", "O", "O", "O", "O", "O", "O", "O", "Ge", "Ge", "Ge", "Ge", "Ge", "O", "O", "O", "O", "O", "O", "O", "O", "O", "O", "Ge", "Ge", "Ge", "Ge", "Ge", "O", "O", "O", "O", "O", "O", "O", "O", "O", "O", "Ge", "Ge", "Ge", "Ge", "Ge", "O", "O", "O", "O", "O", "Pt", "Pt", "Pt", "Pt", "Pt", "Pt", "Pt", "Pt", "Pt", "Pt", "Pt", "Pt", "Pt", "Pt", "Pt", "Pt", "Pt", "Pt", "Pt", "Pt", "Pt", "Pt", "Pt", "Pt", "Pt", "Pt", "Pt", "Pt", "Pt", "Pt", "Pt", "Pt", "Pt", "Pt", "Pt", "Pt", "Pt", "Pt", "Pt", "Pt"], "positions_angstrom": [[1.59, -5.747, 5.5], [-2.808, -5.747, 5.5], [1.59, -2.878, 5.5], [5.988, -5.747, 5.5], [5.988, -2.878, 5.5], [2.109, -4.312, 6.474], [-2.289, -4.312, 6.474], [2.109, -1.443, 6.474], [6.506, -4.312, 6.474], [2.109, -7.181, 6.474], [3.184, -5.738, 7.255], [-1.214, -5.738, 7.255], [3.184, -2.869, 7.255], [-1.214, -2.869, 7.255], [7.581, -2.869, 7.255], [0.908, -4.304, 7.864], [5.305, -7.173, 7.864], [0.908, -1.436, 7.864], [5.305, -4.304, 7.864], [0.908, -7.173, 7.864], [4.385, -5.738, 8.679], [-0.013, -5.738, 8.679], [4.385, -2.87, 8.679], [-0.013, -2.87, 8.679], [8.782, -2.87, 8.679], [3.543, -4.303, 9.542], [-0.854, -4.303, 9.542], [3.543, -1.434, 9.542], [-0.854, -1.434, 9.542], [3.543, -7.172, 9.542], [1.331, -5.737, 10.059], [-3.072, -5.739, 10.056], [1.326, -2.869, 10.06], [5.729, -5.736, 10.051], [5.732, -2.867, 10.054], [2.189, -4.304, 10.904], [-2.207, -4.301, 10.892], [2.186, -1.436, 10.901], [6.595, -4.3, 10.895], [2.195, -7.171, 10.9], [3.116, -5.738, 11.717], [-1.288, -5.738, 11.698], [3.112, -2.87, 11.705], [-1.282, -2.866, 11.703], [7.517, -2.861, 11.715], [0.992, -4.304, 12.351], [5.387, -7.168, 12.333], [0.989, -1.434, 12.357], [5.395, -4.3, 12.328], [0.997, -7.171, 12.342], [4.337, -5.728, 13.089], [-0.092, -5.735, 13.09], [4.323, -2.862, 13.087], [-0.094, -2.866, 13.107], [8.723, -2.864, 13.104], [3.766, -4.3, 14.054], [-0.7, -4.306, 14.033], [3.714, -1.438, 14.028], [-0.696, -1.419, 14.051], [3.786, -7.156, 14.09], [1.418, -7.624, 16.603], [2.295, -5.035, 16.616], [-1.215, -8.184, 16.642], [4.056, -7.052, 16.586], [0.54, -10.204, 16.61], [5.828, -9.055, 16.599], [6.703, -6.475, 16.611], [3.188, -9.636, 16.598], [8.462, -8.48, 16.654], [4.951, -11.641, 16.627], [-0.229, -9.105, 19.015], [0.654, -6.527, 19.022], [-2.865, -9.682, 19.025], [2.415, -8.536, 18.991], [3.294, -5.955, 18.995], [4.174, -10.531, 19.011], [5.05, -7.946, 18.993], [1.533, -11.106, 18.999], [6.805, -9.96, 19.025], [7.688, -7.375, 19.024], [-1.828, -10.54, 21.376], [-0.948, -7.959, 21.376], [-0.069, -5.377, 21.376], [0.81, -9.967, 21.376], [1.69, -7.385, 21.376], [2.57, -11.975, 21.376], [3.449, -9.393, 21.376], [4.329, -6.811, 21.376], [5.208, -11.401, 21.376], [6.088, -8.819, 21.376], [0.517, -8.437, 23.642], [1.397, -5.855, 23.642], [-2.121, -9.01, 23.642], [3.156, -7.863, 23.642], [-0.362, -11.018, 23.642], [4.915, -9.871, 23.642], [5.794, -7.289, 23.642], [2.276, -10.445, 23.642], [7.554, -9.297, 23.642], [4.036, -12.453, 23.642]]}, "run_times": ["search of a film's placings with PET-MAD (100 atoms): 60 s on 16 vCPUs (Intel Xeon).", "r²SCAN+rVV10 relaxation of a slab, 5 runs (40 to 100 atoms): 58 to 401 s each on 16 vCPUs (AMD EPYC).", "r²SCAN+rVV10 levels of a slab (100 atoms): 114 s on 16 vCPUs (Intel Xeon)."]}